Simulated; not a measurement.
{"formula": "Ni4Cu7Zn", "space_group": "P-1", "property": "orbital make-up of the electronic states", "method": {"name": "r²SCAN, with Löwdin's projections of the states", "program": "our DFT code", "known_error": "In our tests on 61 crystals, our DFT code and VASP agreed within 0.05 eV on a centre and 1 point on a share nine times in ten, but another choice of orbitals often changes a share by 10 to 60% of itself, and typically moves a centre by 0.1 eV, or by 0.3 for an early metal's d and 0.7 for a metal's p."}, "notes": ["Our DFT code projects the states on free atoms' orbitals, made orthogonal by Löwdin's method, and our own script averages over energy, so counts and shares are approximate.", "A shell's centre is the mean energy of the middle 80% of its filled states, over all its element's atoms, and its marks are the means around their 10% and 90% points. Its count includes its share of the bonds, so a formally empty shell has one too.", "In our tests against measurement (in arXiv:1505.05245 and arXiv:2007.11150), r²SCAN put the d states of Zn and Cd 1.6 to 3.2 eV too high.", "Energies are from the Fermi level, and states are counted down to −12 eV, or −17 for Zn 3d. A shell may have gaps between its marks, so its centre is a mean and needn't be a level. Weight in a distant band can pull a mark far out, and the centre too.", "Densities of states are of both spins, and are converged to about 5%, except beside narrow peaks and in dips. Those at the Fermi level are averaged over about 0.1 eV, so beside a steep edge they take in its tail.", "The rest of the states lies in shells that aren't named, such as most elements' outer s, or in no orbital, as between the atoms. Most metals' empty p shells aren't projected on, so their neighbours' counts and shares take in part of that weight."], "values": {"filled_shells": {"Ni 3d": {"electrons_per_atom": 9.0, "centre_eV": -1.51, "lower_mark_eV": -3.7, "upper_mark_eV": -0.4}, "Cu 3d": {"electrons_per_atom": 9.8, "centre_eV": -3.11, "lower_mark_eV": -4.5, "upper_mark_eV": -1.6}, "Zn 3d": {"electrons_per_atom": 10.0, "centre_eV": -7.71, "lower_mark_eV": -7.8, "upper_mark_eV": -7.0}}, "states_at_the_fermi_level_per_eV_per_atom": 0.59, "mean_states_per_eV_per_atom_in_ranges_from_the_fermi_level": {"−1.5 to 0 eV": 1.58, "−0.3 to 0 eV": 0.7, "0 to 0.3 eV": 0.47, "0 to 1.5 eV": 0.35}, "shares_at_the_fermi_level_percent": {"Ni 3d": 62, "Cu 3d": 13, "the rest": 25}, "states_at_the_fermi_level_per_eV_per_atom_of_its_element": {"Ni 3d": 1.09, "Cu 3d": 0.13, "Zn 3d": 0.008}}, "structure": {"cell": {"a": 4.335, "b": 5.029, "c": 6.63, "alpha": 100.29, "beta": 109.27, "gamma": 90.16}, "sites": [["Ni", "2i", 0.163, 0.9138, 0.665], ["Ni", "2i", 0.335, 0.3325, 0.3329], ["Cu", "1a", 0, 0, 0], ["Cu", "2i", 0.1681, 0.4158, 0.6636], ["Cu", "2i", 0.3348, 0.8362, 0.3368], ["Cu", "2i", 0.4992, 0.2464, 0.0006], ["Zn", "1c", 0, 0.5, 0]], "relaxed_in": "r²SCAN", "starting_structure": "a calculated one from the Alexandria database"}, "ground_state": {"method": "r²SCAN", "program": "our DFT code", "energy_above_hull_meV_per_atom": 45, "magnetic_order": "none"}, "notes_on_the_results": {"notes": ["Within 1.5 eV of the Fermi level the density of states, per eV and atom and averaged over about 0.1 eV, is highest (2.19) at −1.25 eV. Within 1.5 eV of the Fermi level it is lowest (0.28) at the upper end of that range."]}, "run_times": {"this_property": ["Our DFT code, r²SCAN single point with density of states (12 atoms, 378 k-points, 2,288-point k-mesh for the density of states): 71 s on 16 vCPUs (AMD EPYC)."]}}